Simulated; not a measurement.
{"title": "SiH₃* → SiH₂* + H*, at the two atoms of one dimer (Ge–SiH₃ and Ge–H) on Ge(001)-2×1, strained by −1.5% in its plane", "sort": "decomposition of an adsorbed fragment", "process": "epitaxy on Ge from the vapour, or its doping, pretreatment or contamination", "equation": "SiH₃* → SiH₂* + H*", "surface": "Ge(001)-2×1, strained by −1.5% in its plane: rows of dimers, eight to a cell. It is clean but for the reacting site. The site is the two atoms of one dimer (Ge and Ge), of which the first bears SiH₃ and the second H. In the equation, * marks a group on the surface.", "series": [{"series": "decomposition of an adsorbed fragment, as the strain changes (reaction: SiH₃* → SiH₂* + H*; crystal: Ge; face: (001)-2×1; cover of the other sites: none; other atom's group: H; at the two atoms of one dimer (Ge–SiH₃ and Ge–H))", "what_changes": "the strain", "here": "strained by −1.5% in its plane"}, {"series": "decomposition of an adsorbed fragment, as the crystal changes (reaction: SiH₃* → SiH₂* + H*; face: (001)-2×1; cover of the other sites: none; site: the two atoms of one dimer; other atom's group: H; strain: strained by −1.5% in its plane)", "what_changes": "the crystal", "here": "Ge, at the two atoms of one dimer (Ge–SiH₃ and Ge–H)"}, {"series": "decomposition of an adsorbed fragment, as the reaction changes (crystal: Ge; face: (001)-2×1; cover of the other sites: none; site: the two atoms of one dimer; other atom's group: H; strain: strained by −1.5% in its plane)", "what_changes": "the reaction", "here": "SiH₃* → SiH₂* + H*, at the two atoms of one dimer (Ge–SiH₃ and Ge–H)"}], "method": {"slab": "The slab has 7 atomic layers, and was built, before its strain, at the bulk's r²SCAN+rVV10 lattice constants. Its lowest two layers are held, as is the underside's ending of H. The top's reconstruction and cover were chosen, and weren't tested against others. For this record DFT relaxed all but the 64 held atoms of the slab's 149 (Ge₁₁₂SiH₃₆), in a periodic cell of 15.76 by 15.76 Å at 90° (2.48 nm²) that is 25 Å high.", "dft": "Plane-wave PAW DFT in our DFT code, with a cutoff of 510 eV (around which the plane waves fade out), the single k-point (0.25, 0.25), Gaussian smearing of 0.02 eV and a dipole correction. Structures were converged on r²SCAN+rVV10's own forces, to 0.03 eV/Å unless a doubt says otherwise, by our optimiser, in which a learned potential only chooses the next point. Each energy is then a single point with a search for lower electronic states, magnetic ones included. The values in HSE06-D3(BJ), rev-vdW-DF2 and RPBE are such single points on r²SCAN+rVV10's structures, and not those methods' own minima or saddles. RPBE has no dispersion term, so can put a state that dispersion binds, as it does a large adsorbed molecule, far too high.", "search": "Paths were searched with the potential PET-MAD (PET-MAD-S 1.6, learned from r²SCAN without spin), with D3(BJ) added. From 7 choices of reacting atoms it relaxed 285 poses with the bonds half made, tried to climb from 7 of them to saddles, and drove the bonds from 30 other starts, and found 19 paths, repeats included. The choices were of these sorts: the group's H moves to a surface Ge atom that is two bonds from its site, and its Si atom bonds to a surface Ge atom that is bonded to its site; the group's H moves to a surface Ge atom that is two bonds from its site, and its Si atom bonds to a surface Ge atom that is two bonds from its site; the group's H moves to a surface Ge atom that is three or more bonds from its site, and its Si atom bonds to a surface Ge atom that is bonded to its site; the group's H moves to a surface Ge atom that is three or more bonds from its site, and its Si atom bonds to a surface Ge atom that is two bonds from its site. 3 of the lowest paths were then tried in DFT. A path, or another reaction altogether, may exist.", "zero_point_terms": "They are harmonic, from the vibrations of 13 atoms at and around the reacting bonds, with all the others held. Each is for r²SCAN+rVV10's own states, and needn't suit a method whose value is between others.", "warnings": "The optimiser's points go through the program's interface for dynamics, which can warn of a trajectory's energy whenever the search jumps to an unrelated structure. A real change of electronic state at a given structure shows against its single point, and is then listed as a doubt."}, "known_errors": ["This sort of step missed our check against measurements. Against a barrier that we estimated from the measured lifetime of SiH₃ on Si(001) and an assumed prefactor, with zero-point terms added and the lowest of our mechanisms, r²SCAN+rVV10 was 0.34 eV too low (36% of its size). On the same structures the error was 0.34 eV (37%) in HSE06-D3(BJ), 0.53 eV (56%) in rev-vdW-DF2, 0.40 eV (43%) in RPBE.", "In 94 random steps of this kind, a second search with two to four times the tries found a path more than 0.1 eV lower, or one with no barrier, in 6, where barriers averaged 1.0 eV. Six slower ones hadn't ended, and neither search can find a mechanism that wasn't among its routes.", "On our structures, mostly of non-metals, VASP's single points repeated 133 of r²SCAN+rVV10's barriers to 0.008 eV on average (1% of their mean size), and 159 reaction energies to 0.012 eV (1%). A finer k-mesh moved such values by under 0.01 eV on average (under 1%), and by 0.17 eV at most.", "Energies are electronic ones, extrapolated to no smearing, with no zero-point, thermal or entropy terms and no spin–orbit coupling. They hold for this slab and coverage, and the slab's size wasn't varied for this case."], "doubts": ["Some of these results are doubtful; see the notes after them."], "reacting_bonds": {"where_the_product's_search_began": "the group's H moves to a surface Ge atom that is two bonds from its site, and its Si atom bonds to a surface Ge atom that is two bonds from its site", "bonds_to_form": ["H149–Ge15", "Si146–Ge7"], "bonds_to_break": ["Si146–H149"]}, "outcome": "No path for this step was found, so the barrier is unknown. One search ended thus: “The search hadn't ended after 540 DFT calculations.” The surface after the step is the product that the potential put first, relaxed by DFT. The lowest product found is another.", "values": [{"quantity": "barrier", "definition": "No path was found.", "eV": null}, {"quantity": "reaction energy", "definition": "The energy of the surface after the step less that of the surface before the step. It's negative where the step releases energy.", "eV": {"r²SCAN+rVV10": 0.06, "HSE06-D3(BJ)": 0.19, "rev-vdW-DF2": 0.46, "RPBE": 0.54}, "agreement": "The slab's 3 methods with dispersion agree on the sign, and span 0.40 eV. RPBE, without dispersion, has the same sign as r²SCAN+rVV10.", "zero_point_term_to_add_eV": {"r²SCAN+rVV10": -0.01}}, {"quantity": "reaction energy to the lowest product found", "definition": "The same equation's energy, to the lowest product of a separate search over sites and conformers, which was built by rule and relaxed by DFT. No path to that product was calculated. This case's series take this value. Its route or site, before it relaxed: the group's Si atom bridges to a Ge atom of the next dimer along the row, and what it loses takes that dimer's other atom. In it Ge15 is bonded to Ge27, Si146, Ge16 and Ge31; Ge16 is bonded to H147, Ge28, Ge32 and Ge15; Si146 is bonded to H149, H148, Ge11 and Ge15; H147 is bonded to Ge16.", "eV": {"r²SCAN+rVV10": -0.28, "HSE06-D3(BJ)": -0.23, "rev-vdW-DF2": -0.08, "RPBE": 0.01}, "agreement": "The slab's 3 methods with dispersion agree on the sign, and span 0.20 eV, or 71% of r²SCAN+rVV10's value."}], "states": {"about": "All of these are r²SCAN+rVV10's, unless a key names another method. An atom's number is its place in the cell, and a bonded neighbour is any atom within about 1.3 times the sum of the covalent radii, which at a saddle can be a mere contact. Energies count from the surface before the step, with any arriving gas far away. Stiff vibrations are the harmonic ones above 1300 cm⁻¹, of the atoms around the reacting bonds alone. Bader's charges are left out where their basins were doubtful, and on a slab with covalent bonds between like atoms, where their signs can mislead. Löwdin's are on another scale, and are too positive by the electrons that their orbitals miss, as their mean shows. Atoms' moments are Hirshfeld's. A slab's gap and edges are those of the whole thin slab at its k-points, surface states and underside included, so they aren't the material's own. Those points omit Γ, so they can overstate even the slab's gap, and serve only to compare states. The dipole is the whole cell's, and is positive where its positive end is on top.", "in_order": [{"state": "the surface before the step", "is": "a minimum", "energy_eV": 0.0, "lengths_Å": {"H149–Ge15": 4.4, "Si146–Ge7": 4.9, "Si146–H149": 1.49}, "stiff_vibrations_per_cm": [2191, 2209, 2216], "bonded_neighbours_Å": {"Ge7": "Ge19 2.42, Ge23 2.42, Ge8 2.51", "Ge15": "Ge31 2.42, Ge27 2.43, Ge16 2.51", "Si146": "H148 1.49, H149 1.49, H147 1.49, Ge11 2.37", "H149": "Si146 1.49"}, "loewdin_charges_e": {"Ge7": 0.21, "Ge15": 0.21, "Si146": 0.45, "H149": -0.06, "mean of all atoms": 0.03}, "gap_eV": {"r²SCAN+rVV10": 0.81, "HSE06-D3(BJ)": 1.18}, "band_edges_from_the_vacuum_eV": {"r²SCAN+rVV10": {"highest_filled": -5.08, "lowest_empty": -4.27}, "HSE06-D3(BJ)": {"highest_filled": -5.19, "lowest_empty": -4.02}}, "dipole_e_Å": -0.05}, {"state": "the surface after the step", "is": "a minimum", "energy_eV": 0.06, "lengths_Å": {"H149–Ge15": 1.54, "Si146–Ge7": 2.45, "Si146–H149": 5.96}, "stiff_vibrations_per_cm": [2050, 2152, 2176], "bonded_neighbours_Å": {"Ge7": "Ge23 2.44, Ge8 2.52, Ge19 2.52, Si146 2.45", "Ge15": "H149 1.54, Ge27 2.45, Ge31 2.46, Ge16 2.51", "Si146": "H148 1.49, H147 1.49, Ge11 2.45, Ge7 2.45", "H149": "Ge15 1.54"}, "loewdin_charges_e": {"Ge7": -0.04, "Ge15": 0.1, "Si146": 0.38, "H149": -0.01, "mean of all atoms": 0.03}, "moments_muB": {"cell": 0.0, "Ge8": 0.52, "Ge16": -0.52}, "gap_eV": {"r²SCAN+rVV10": 0.76, "HSE06-D3(BJ)": 1.08}, "band_edges_from_the_vacuum_eV": {"r²SCAN+rVV10": {"highest_filled": -5.04, "lowest_empty": -4.27}, "HSE06-D3(BJ)": {"highest_filled": -5.14, "lowest_empty": -4.06}}, "dipole_e_Å": 0.0}]}, "structures": {"about": "Positions in Å of the reacting groups and the atoms that hold them, with the vacuum along +z. The slab is periodic in its plane, so two bonded atoms may be printed a cell apart. The minima and saddles are r²SCAN+rVV10's.", "the surface before the step": "Ge7 8.91 3.90 15.04; Ge8 11.28 3.96 15.86; Ge11 8.68 7.88 15.46; Ge15 8.92 11.86 15.04; Ge16 11.29 11.80 15.86; Ge19 7.96 1.82 14.22; Ge23 7.97 5.94 14.14; Ge27 7.98 9.82 14.14; Ge31 7.96 13.93 14.23; Si146 7.61 7.88 17.58; H147 6.14 7.88 17.36; H148 8.00 6.68 18.35; H149 7.99 9.10 18.34", "the surface after the step": "Ge7 8.52 4.14 15.45; Ge8 11.03 4.01 15.46; Ge11 8.59 7.65 15.46; Ge15 8.53 11.84 15.47; Ge16 11.04 11.80 15.50; Ge19 7.93 1.94 14.36; Ge23 8.06 5.91 13.83; Ge27 7.93 9.77 14.30; Ge31 7.96 -1.87 14.24; Si146 7.81 5.90 16.99; H147 6.32 5.94 16.95; H148 8.24 5.90 18.42; H149 8.02 11.86 16.92"}, "notes_on_the_results": {"doubts": ["A further relaxation, which began with an unpaired electron on each lone dangling bond, lowered the surface after the step by 0.46 eV in r²SCAN+rVV10, and the values use that form. The way to it wasn't calculated, and any other state with two such bonds may be too high by about as much."]}, "run_times": ["relaxations with the learned potential PET-MAD and D3(BJ) (149 atoms): 30 s on 8 vCPUs (AMD EPYC).", "r²SCAN+rVV10 relaxation in our DFT code, with the learned potential PET-MAD choosing the steps, 8 runs (149 to 151 atoms): 98 to 787 s each on 16 vCPUs (AMD EPYC, Intel Xeon).", "r²SCAN+rVV10 single point in our DFT code, with a search for lower electronic states, 7 runs (149 atoms): 195 to 2,246 s each on 16 vCPUs (AMD EPYC, Intel Xeon).", "search for the step's paths with the learned potential PET-MAD and D3(BJ), 2 runs (149 atoms): 2,882 to 5,988 s each on 16 vCPUs (AMD EPYC, Intel Xeon).", "r²SCAN+rVV10 search for saddles and their ends in our DFT code, with the learned potential PET-MAD choosing the steps, 2 runs (149 atoms): 8,421 to 51,102 s each on 16 vCPUs (AMD EPYC, Intel Xeon).", "search for the lowest product with the learned potential PET-MAD and D3(BJ) (149 atoms): 458 s on 16 vCPUs (AMD EPYC).", "rev-vdW-DF2 single point in our DFT code, with a search for lower electronic states, 3 runs (149 atoms): 166 to 436 s each on 16 vCPUs (AMD EPYC, Intel Xeon).", "RPBE single point in our DFT code, with a search for lower electronic states, 3 runs (149 atoms): 157 to 433 s each on 16 vCPUs (AMD EPYC).", "a run of our DFT code that needed more memory (149 atoms): 585 s on 16 vCPUs (AMD EPYC).", "HSE06-D3(BJ) single point in our DFT code, with a search for lower electronic states, 2 runs (149 atoms): 1,101 to 1,991 s each on 32 vCPUs (AMD EPYC, AMD EPYC 9755).", "r²SCAN+rVV10 force constants by finite differences in our DFT code, 2 runs (149 atoms): 3,749 to 8,947 s each on 16 vCPUs (Intel Xeon).", "HSE06-D3(BJ) single point in our DFT code, with a search for lower electronic states (149 atoms): 37 s on one H100."]}